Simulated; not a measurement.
{"subject": "Diffusion of one Cu adatom on bare NiSi(010), in the setting Pnma, whose b is the shortest axis", "series": ["Adatoms on bare NiSi(010), in the setting Pnma, whose b is the shortest axis, in which the adatom changes", "Cu adatoms on bare faces of compounds and semiconductors, in which the substrate changes"], "substrate": "The cell has Ni₄₀Si₄₀ and one adatom, in 10.18 × 11.09 Å at 90°, and is 22.1 Å high. The slab was cut from the bulk crystal, with 5 atomic layers. The lowest 2 are held at the bulk's places. Its lattice constants are r²SCAN+rVV10's. This five-layer slab takes a (1×2) distortion of up to 0.5 Å, which is calculated and not a measured one, and an adsorbate can change it. So a structure in which the slab's atoms have moved far can count some of that gain as binding. The clean slab was relaxed in each semilocal method, also from one random shake, which found nothing lower by over 0.02 eV.", "method": {"r²SCAN+rVV10": "Plane-wave PAW in the DFT code, with a cutoff of 510 eV (the middle of a smooth one), 3 × 3 k-points centred on Γ, Gaussian smearing of 0.15 eV extrapolated to zero, and a dipole correction. Sites and saddles were run without spin, unless a test of each found a lower magnetic state. Each site and saddle is converged to 0.03 eV/Å on DFT's own forces, and each saddle's DFT curvature along its path is negative or nearly zero, unless a doubt says otherwise. Forces had an SCF tolerance of 1e-6 eV an atom, which is looser than the default. Each energy had the default, and the program's search for lower electronic states.", "rev-vdW-DF2": "Converged in the same way in the same cell, with a cutoff of 420 eV. Its points began at r²SCAN+rVV10's, and it had no search of its own for other sites or paths.", "RPBE": "Converged in the same way in the same cell, with a cutoff of 420 eV. Its points began at r²SCAN+rVV10's, and it had no search of its own for other sites or paths.", "search": "The learned potential PET-OMat-S v1.0.0 and then PET-MAD-S v1.6.0, corrected to this case's 66 r²SCAN+rVV10 points, proposed the structures. From 25 unlike places it found 4 sites and traced 10 paths between sites. Exchange with the surface's atoms isn't covered. Every energy here is DFT's, but which sites a saddle joins, and the stability of each point in other directions, rest on that corrected potential.", "left_out": "The energies have no zero-point or thermal part, and no spin–orbit coupling. The cell is neutral, and the surface has no defects but those named."}, "known_errors": ["Against 87 measured barriers on flat faces, mostly of metals, r²SCAN+rVV10's median error is 26% (0.08 eV), more often too high than too low, which misses our mark of 20%. Between cases that share an adatom or a substrate and differ by over 0.1 eV, it has the right order in 169 of 186 pairs, with a mean error of 47% of the mean difference. The measurements have errors too, and those of different laboratories sometimes differ severalfold. Only 9 of them aren't on metals (Ge(001), Si(001), TiO2(110), graphene), and there the median error is 31% (0.09 eV), or 26% in PBEsol.", "Against 26 measured adsorption energies of metal atoms, nearly all on metals, r²SCAN+rVV10's median error is 26% (0.53 eV; always guessing the measured median gives 15%), and it binds too strongly in 21. That misses our mark of 10%.", "A harder search from other starts, begun on another potential, was made for 19 random cases of this sort (4 slower ones, on the less symmetric faces above all, had not ended, and may do worse). It changed 1 of 18 barriers by over 0.03 eV (+0.12 eV), and 3 more had a value in only one of the searches. Rearranged structures are only met by chance, and it met one over 0.1 eV below the usual search's lowest in 4 of those cases. In one its lowest site was 0.1 eV (3%) lower.", "Thicker or wider slabs of this sort weren't tried with an adatom."], "meanings": "An adsorption energy is from the clean slab and the free atom, and is negative where the atom binds. A barrier for hopping is the highest saddle on the lowest route that was found from the adatom's lowest site to a copy of it, less that site's energy. A structure counts as rearranged, and not as a site, if an atom of the slab has left its place, or if the adatom lies over 2 Å below where it would touch the slab from above (by covalent radii).", "doubts": ["Some of these results are doubtful; see the notes after them."], "energies_eV": {"barrier for hopping, in the easiest direction": {"r²SCAN+rVV10": 0.584, "rev-vdW-DF2": 0.481, "RPBE": 0.391}, "barrier for hopping, in any other direction": {"r²SCAN+rVV10": 1.357, "rev-vdW-DF2": 1.13, "RPBE": 1.097}, "adsorption energy": {"r²SCAN+rVV10": -4.253, "rev-vdW-DF2": -3.694, "RPBE": -3.202}, "adsorption energy in the rearranged structure": {"r²SCAN+rVV10": -4.429}}, "agreement_between_methods": ["The barrier for hopping spans 0.193 eV among these 3 methods, or 40% of their mean size.", "The adsorption energy spans 1.051 eV among these 3 methods, or 28% of their mean size.", "They agree on the sign of each energy that more than one of them gives."], "rates_per_second": {"about": "At 25, 100, 250 and 400 °C, for crossing one copy of that saddle from the site that its barrier counts from, by transition-state theory with no tunnelling or recrossing. Every method takes r²SCAN+rVV10's prefactors, which treat the adatom alone, on a held slab, as a quantum harmonic oscillator. The prefactors haven't been checked against measurements, and an error of 0.1 eV in a barrier changes a rate 49-fold at 25 °C and 5.6-fold at 400 °C.", "hopping, in the easiest direction": {"prefactor": "4.1e12, 4.0e12, 4.0e12, 4.0e12 (from vibrations of 4.4, 4.6 and 5.5 THz at the site, and 4.1 and 6.7 THz across the saddle)", "r²SCAN+rVV10": "5.5e2, 5.2e4, 9.5e6, 1.7e8", "rev-vdW-DF2": "3.0e4, 1.3e6, 9.4e7, 1.0e9", "RPBE": "1.0e6, 2.1e7, 6.9e8, 4.8e9", "fastest_over_slowest": "1.8e3, 4.0e2, 72, 28"}, "hopping, in any other direction": {"prefactor": "5.0e12, 5.0e12, 4.9e12, 4.9e12 (from vibrations of 4.4, 4.6 and 5.5 THz at the site, and 4.0 and 5.7 THz across the saddle)", "r²SCAN+rVV10": "5.8e-11, 2.3e-6, 4.2e-1, 3.4e2", "rev-vdW-DF2": "4.0e-7, 2.7e-3, 6.4e1, 1.7e4", "RPBE": "1.4e-6, 7.6e-3, 1.3e2, 3.0e4", "fastest_over_slowest": "2.5e4, 3.2e3, 3.2e2, 88"}}, "routes_in_r²SCAN+rVV10": {"barrier for hopping, in the easiest direction": "On the corrected potential the route has 2 moves, of 3.0 and 3.0 Å, and advances by (5.1, 0.0) Å.", "barrier for hopping, in any other direction": "On the corrected potential the route has 5 moves, of 3.6, 2.5, 3.0, 2.5 and 3.1 Å, and advances by (5.1, -11.1) Å."}, "sites_and_saddles_in_r²SCAN+rVV10": {"lowest site": {"nearest_neighbours_A": "1 Si at 2.28, 1 Si at 2.31, 1 Ni at 2.43, 1 Si at 2.44, 1 Ni at 2.54, 1 Ni at 2.66", "height_over_the_clean_slab's_outermost_atom_A": 0.61, "most_displaced_atom_of_the_slab": "Si, by 0.16 Å", "adatom's_Bader_charge_e": -0.06, "adatom's_Hirshfeld_moment_muB": 0.0, "change_in_the_work_function_eV": 0.07, "atoms_around_the_adatom_A": "Cu 0.00 0.00 0.00; Si 0.37 2.21 -0.46; Si -2.21 -0.45 -0.51; Ni 1.20 -2.02 -0.61; Si -0.31 -1.14 -2.14; Ni 1.31 0.53 -2.11; Ni -1.22 1.12 -2.08; Si 2.83 -0.51 -0.56; Ni -1.28 -2.65 -0.66; Ni -1.36 3.62 -0.63; Si 2.18 2.74 -2.08"}, "saddle of the hop in the easiest direction": {"energy_over_the_lowest_site_eV": 0.584, "nearest_neighbours_A": "1 Si at 2.19, 1 Si at 2.22, 1 Ni at 2.65", "height_over_the_clean_slab's_outermost_atom_A": 1.14, "most_displaced_atom_of_the_slab": "Si, by 0.30 Å", "adatom's_Bader_charge_e": -0.09, "adatom's_Hirshfeld_moment_muB": 0.0, "change_in_the_work_function_eV": 0.0, "adatom's_rough_share_of_the_motion_along_the_path": 0.96, "atoms_around_the_adatom_A": "Cu 0.00 0.00 0.00; Si 1.33 1.47 -0.95; Si -1.45 -1.37 -0.98; Ni -0.43 0.27 -2.60; Ni -0.52 2.75 -1.13; Si 0.40 -1.93 -2.60; Ni 2.08 -0.30 -2.52; Ni 1.95 -2.78 -1.21; Si -2.01 1.91 -2.61; Ni -0.55 -3.60 -1.23; Ni -2.98 -0.32 -2.55; Si 3.67 -1.40 -1.19"}, "saddle of the hop in another direction": {"energy_over_the_lowest_site_eV": 1.357, "nearest_neighbours_A": "2 Ni at 2.30, 1 Si at 2.51", "height_over_the_clean_slab's_outermost_atom_A": 1.66, "most_displaced_atom_of_the_slab": "Ni, by 0.16 Å", "adatom's_Bader_charge_e": 0.13, "adatom's_Hirshfeld_moment_muB": 0.0, "change_in_the_work_function_eV": -0.33, "adatom's_rough_share_of_the_motion_along_the_path": 0.92, "atoms_around_the_adatom_A": "Cu 0.00 0.00 0.00; Ni -1.31 0.61 -1.78; Ni 1.45 -0.30 -1.77; Si 0.47 1.91 -1.56; Si -1.96 -1.64 -1.65; Si 0.63 -2.77 -1.65; Si -0.19 -0.44 -3.37; Si 3.26 -1.71 -1.67; Si 2.34 1.39 -3.12; Ni -3.76 -0.19 -1.76"}, "other site 1": {"energy_over_the_lowest_site_eV": 1.232, "nearest_neighbours_A": "1 Si at 2.24, 1 Ni at 2.37, 1 Ni at 2.45", "height_over_the_clean_slab's_outermost_atom_A": 1.85, "most_displaced_atom_of_the_slab": "Ni, by 0.84 Å", "adatom's_Bader_charge_e": -0.02, "adatom's_Hirshfeld_moment_muB": 0.0, "change_in_the_work_function_eV": -0.39, "atoms_around_the_adatom_A": "Cu 0.00 0.00 0.00; Si 0.06 1.30 -1.82; Ni 0.99 -1.02 -1.90; Ni -1.61 -0.20 -1.84; Si -0.60 -1.15 -3.55; Si -2.35 -2.42 -1.88; Si 1.93 0.65 -3.31; Ni 3.46 -0.19 -1.90; Si 0.24 -3.51 -1.87; Si 2.81 -2.43 -1.88"}, "rearranged structure": {"energy_over_the_lowest_site_eV": -0.176, "nearest_neighbours_A": "1 Si at 2.41, 1 Ni at 2.46, 1 Si at 2.46, 1 Ni at 2.54, 1 Ni at 2.60, 1 Ni at 2.63, 1 Si at 2.74, 1 Si at 2.79", "height_over_the_clean_slab's_outermost_atom_A": 0.29, "most_displaced_atom_of_the_slab": "Ni, by 1.42 Å, with its neighbours 1 Si at 2.25, 1 Si at 2.26, 1 Si at 2.34, 1 Si at 2.36, 1 Si at 2.38, 1 Ni at 2.51, 1 Ni at 2.57, 1 Ni at 2.74 Å", "adatom's_Bader_charge_e": 0.05, "adatom's_Hirshfeld_moment_muB": 0.0, "change_in_the_work_function_eV": 0.08, "atoms_around_the_adatom_A": "Cu 0.00 0.00 0.00; Si 0.94 2.21 0.21; Ni 1.17 -0.42 -2.12; Si -2.30 -0.83 -0.25; Ni -1.43 0.28 -2.08; Ni -1.31 2.21 -0.37; Ni 0.99 -2.40 -0.42; Si -0.56 -1.84 -1.96; Si 2.63 -0.89 -0.30; Si 1.92 1.74 -2.02; Ni -1.54 -3.03 -0.38; Si 0.16 0.90 -3.65; Ni 3.33 2.22 -0.32; Si -3.07 1.79 -1.87; Si -0.46 3.54 -1.98; Ni 3.66 0.27 -2.01"}}, "clean_surface": {"work_function_eV": {"r²SCAN+rVV10": 4.83, "rev-vdW-DF2": 4.97, "RPBE": 4.65}, "top_layer's_d_band_centre_from_the_Fermi_level_eV": {"r²SCAN+rVV10": {"Ni": -1.93}}}, "free_atom": {"moment_muB": {"r²SCAN+rVV10": 1.0, "rev-vdW-DF2": 1.0, "RPBE": 1.0}}, "notes_on_the_results": {"doubts": ["The search met a structure in which the atom has gone beneath the surface, or displaced or reacted with its atoms, and which is 0.18 eV lower in r²SCAN+rVV10. So any barriers are those of a metastable adatom, and the barrier to that structure, which wasn't calculated, may be lower.", "At the other site 1 an atom far from the adatom has moved by 0.8 Å, so its energy probably depends on the cell's size."]}, "run_times": ["r²SCAN+rVV10 relaxation of a clean slab (80 atoms): 416 s on 16 vCPUs (AMD EPYC).", "search for sites and paths on the learned potential PET-OMat-S v1.0.0 (81 atoms): 1,449 s on 8 vCPUs (AMD EPYC).", "r²SCAN+rVV10 single points that steer the search in the DFT code, 11 runs (81 atoms): 136 to 349 s each on 16 vCPUs (AMD EPYC, Intel Xeon).", "search for sites and paths on the learned potential PET-MAD-S v1.6.0, corrected to the DFT points so far (81 atoms): 755 s on 16 vCPUs (AMD EPYC).", "search for sites and paths on the learned potential PET-MAD-S v1.6.0, corrected to the DFT points so far, 3 runs (81 atoms): 182 to 1,010 s each on 8 vCPUs (AMD EPYC).", "r²SCAN+rVV10 points that settle a minimum, and its search for lower states, in the DFT code, 4 runs (81 atoms): 505 to 756 s each on 16 vCPUs (AMD EPYC, Intel Xeon).", "r²SCAN+rVV10 points that settle a saddle, and its search for lower states, in the DFT code, 5 runs (81 atoms): 394 to 1,035 s each on 16 vCPUs (AMD EPYC, Intel Xeon).", "r²SCAN+rVV10 single point of a clean slab, with the search for lower states, in the DFT code (80 atoms): 361 s on 16 vCPUs (AMD EPYC).", "r²SCAN+rVV10 states of a free atom in the DFT code (1 atoms): 30 s on 8 vCPUs (AMD EPYC).", "r²SCAN+rVV10 single points for the adatom's vibrations in the DFT code, 3 runs (81 atoms): 184 to 579 s each on 16 vCPUs (AMD EPYC, Intel Xeon).", "rev-vdW-DF2 relaxation of a clean slab, 2 runs (80 atoms): 69 to 359 s each on 16 vCPUs (AMD EPYC).", "rev-vdW-DF2 single point of a clean slab, with the search for lower states, in the DFT code (80 atoms): 268 s on 16 vCPUs (AMD EPYC).", "rev-vdW-DF2 states of a free atom in the DFT code (1 atoms): 23 s on 8 vCPUs (AMD EPYC).", "rev-vdW-DF2 points that settle a minimum, and its search for lower states, in the DFT code, 2 runs (81 atoms): 234 to 362 s each on 16 vCPUs (AMD EPYC, Intel Xeon).", "rev-vdW-DF2 points that settle a saddle, and its search for lower states, in the DFT code, 3 runs (81 atoms): 219 to 351 s each on 16 vCPUs (AMD EPYC, Intel Xeon).", "RPBE relaxation of a clean slab, 2 runs (80 atoms): 72 to 284 s each on 16 vCPUs (AMD EPYC).", "RPBE single point of a clean slab, with the search for lower states, in the DFT code (80 atoms): 242 s on 16 vCPUs (AMD EPYC).", "RPBE states of a free atom in the DFT code (1 atoms): 11 s on 8 vCPUs (AMD EPYC).", "RPBE points that settle a minimum, and its search for lower states, in the DFT code, 2 runs (81 atoms): 229 to 328 s each on 16 vCPUs (Intel Xeon).", "RPBE points that settle a saddle, and its search for lower states, in the DFT code, 3 runs (81 atoms): 201 to 474 s each on 16 vCPUs (AMD EPYC, Intel Xeon)."]}